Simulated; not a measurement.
{"formula": "BaSrMnCu2As2O2", "space_group": "I4mm", "property": "electric field gradients and quadrupole couplings", "method": {"name": "r²SCAN", "program": "dft", "known_error": "In our tests on 74 crystals, none a known magnet or with a U, 83 quadrupole couplings lay typically 10% from the measured ones, but small ones can be far off, and in four salts with nearly degenerate d orbitals Fe's Mössbauer splittings were mostly 1.6 to 3 times too large."}, "notes": ["The gradients are for atoms at rest. Vzz is the tensor's principal value of largest size. A coupling is the size of eQVzz/h, for the isotope's tabulated quadrupole moment Q (Stone, IAEA, INDC(NDS)-0833, 2021). A site's number counts its element's sites in the structure's order.", "The gradients are those of the magnetic state, whose order, uneven filling of the orbitals or slight distortion can give a site a gradient or an asymmetry that the structure's symmetry forbids. Where it makes a site's atoms differ, the largest is given. An NQR line leaves out the hyperfine field of that order, which would split it.", "The remaining notes are on the crystal's structure and ground state.", "r²SCAN can give a metal moments that are too large, or that the real one lacks, and can choose the wrong order."], "caution": "Some of these results are doubtful; see the notes after them.", "values": {"sites": {"Ba": {"Vzz_1e21_V_per_m2": -5.16, "asymmetry": 0.0, "isotope": "137Ba", "quadrupole_coupling_size_MHz": 29.4, "highest_NQR_line_MHz": 14.7}, "Sr": {"Vzz_1e21_V_per_m2": 0.25, "asymmetry": 0.0, "isotope": "87Sr", "quadrupole_coupling_size_MHz": 1.83, "highest_NQR_line_MHz": 0.305}, "Mn": {"Vzz_1e21_V_per_m2": 7.39, "asymmetry": 0.0, "isotope": "55Mn", "quadrupole_coupling_size_MHz": 59.0, "highest_NQR_line_MHz": 17.7}, "Cu": {"Vzz_1e21_V_per_m2": -1.07, "asymmetry": 0.95, "Vzz_axis": "at right angles to c", "isotope": "63Cu", "quadrupole_coupling_size_MHz": 5.7, "highest_NQR_line_MHz": 3.25}, "As1": {"Vzz_1e21_V_per_m2": -0.7, "asymmetry": 0.0, "isotope": "75As", "quadrupole_coupling_size_MHz": 5.25, "highest_NQR_line_MHz": 2.62}, "As2": {"Vzz_1e21_V_per_m2": 3.71, "asymmetry": 0.0, "isotope": "75As", "quadrupole_coupling_size_MHz": 27.9, "highest_NQR_line_MHz": 13.9}, "O": {"Vzz_1e21_V_per_m2": 7.06, "asymmetry": 0.54, "isotope": "17O", "quadrupole_coupling_size_MHz": 4.37, "highest_NQR_line_MHz": 1.25}}}, "structure": {"cell": {"a": 4.087, "c": 18.582}, "sites": [["Ba", "2a", 0, 0, 0], ["Sr", "2a", 0, 0, 0.1901], ["Mn", "2a", 0, 0, 0.6081], ["Cu", "4b", 0, 0.5, 0.338], ["As", "2a", 0, 0, 0.4098], ["As", "2a", 0, 0, 0.7648], ["O", "4b", 0, 0.5, 0.1028]], "relaxed_in": "r²SCAN", "starting_structure": "a calculated one from the Open Quantum Materials Database"}, "ground_state": {"method": "r²SCAN", "program": "dft", "energy_above_hull_meV_per_atom": 15, "magnetic_order": "ferromagnetic"}, "notes_on_the_results": {"notes": ["By Löwdin's projections, Cu's d orbitals hold 9.70 electrons, and dxy + dx²−y² − (dxz + dyz)/2 − dz² is −0.01, with z along the axis of Vzz. These counts move charge from anions to cations, so they compare only between sites with like neighbours, and to about 0.03 electron. A positive imbalance makes Vzz more positive, but uneven p orbitals, which aren't counted, often outweigh it.", "At Ba, Sr, Mn, As1, As2 and O, a coarser mesh of k-points may change the gradient by up to a quarter, or by 0.04 × 10²¹ V/m² where it is small.", "Where the asymmetry is near 1, Vzz's sign and axis say little."]}, "run_times": {"this_property": ["r²SCAN single point with electric field gradients, 2 runs (9 atoms, spin-polarised): 78 s (1,600 k-points) and 1.8 min (2,700 k-points) on 16 vCPUs (AMD EPYC).", "r²SCAN single point (9 atoms, 576 k-points, spin-polarised): 2.2 min on 4 vCPUs (AMD EPYC).", "Together these used 59 vCPU-minutes."]}}